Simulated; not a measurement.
{"formula": "LuNbO4", "space_group": "I4_1/a", "property": "point defect", "of": {"defect": "Zr on Lu's site"}, "method": {"name": "r²SCAN supercell at one k-point, searched from several starting structures in PBEsol, corrected for its size, and set against HSE06's band edges", "program": "VASP 6.6.1, with our DFT code for the band edges and the permittivity, and pydefect 0.10.1 for the correction"}, "notes": ["Charges from +1 to −1 were calculated, in a supercell of 60 atoms whose images lie 9.8 Å apart. There, at one mean-value k-point, away from Γ, VASP relaxed ten defect structures with PBEsol, and then, with r²SCAN, the best at each charge that the defect held. A relaxation stops, often at its first step in the second functional, once it is predicted to gain under 4 meV more in the first or 8 meV in the second, and that gain is counted. One that runs out of steps may have up to 50 meV left. The size correction (after Kumagai and Oba) uses a static permittivity of 15 to 23 by axis.", "Only the nearest neighbours are listed, so longer bonds may be left out. In such a compound of Nb, HSE06's gap may be too wide as well as too narrow, and the levels' depths err with it. The edges' error also passes into the formation energies of charged states, and of those with a shallow or localised carrier.", "The remaining notes are on the crystal's structure and ground state.", "In a wide-gap oxide of Ti, V, Nb, Ta, Mo or W, the gap in r²SCAN is typically 0 to 15% below the measured edge of absorption, by our tests."], "caution": "Some of these results are doubtful; see the notes after them.", "structure": {"origin_choice": 2, "cell": {"a": 5.134, "c": 10.816}, "sites": [["Lu", "4a", 0, 0.25, 0.125], ["Nb", "4b", 0, 0.25, 0.625], ["O", "16f", 0.1828, 0.0024, 0.2845]], "relaxed_in": "r²SCAN", "starting_structure": "a guess, made by putting other elements into another crystal's structure, and relaxing or resizing it with learned potentials"}, "values": {"host_band_gap_eV": 5.35, "stable_charges": [1, 0], "further_charges_may_be_stable": true, "transition_levels": [{"charges": "+1/0", "above_valence_band_eV": 4.38, "below_conduction_band_eV": 0.97, "kind": "electron localised at the defect"}], "formation_energy_with_fermi_level_at_valence_band_top_eV": {"+1": -3.85, "0": 0.53}, "formation_energy_with_fermi_level_in_mid_gap_eV": -1.17, "growth_for_these_energies": {"favours_the_defect": "most", "chemical_potentials_from_elements_at_0_K_eV": {"Zr": -3.61, "Lu": -4.55}, "in_equilibrium_with": ["solid NbO₂ from the Materials Project", "solid ZrO₂ from the Materials Project"]}, "unpaired_electrons": {"+1": 0, "0": 1}, "capture_of_a_carrier": {"charge_before": 0, "captures": "hole", "zero_phonon_line_eV": 4.38, "relaxation_energy_eV": 0.84, "mean_phonon_energy_meV": 77, "huang_rhys_factor": 10.9, "classical_barrier_to_nonradiative_capture_eV": 3.75, "emission_peak_if_radiative_eV": 3.54, "emission_width_at_300_K_eV": 0.63}}, "ground_state": {"method": "r²SCAN", "program": "our DFT code", "energy_above_hull_meV_per_atom": 0, "magnetic_order": "none"}, "notes_on_the_results": {"notes": ["Aligned by the mean electrostatic potential, HSE06's valence-band top lies 0.72 eV below r²SCAN's, and its conduction-band bottom 0.46 eV above r²SCAN's, whose gap is 4.16 eV with the supercell's settings. Unless it is said below, a deep level stays put while those edges move, so its depth changes by that edge's shift.", "At the level (+1/0) the electron is localised on a single Nb (one with 8 O neighbours). Its energy is taken from the orbital that it fills, in the distorted cell with that orbital empty, since r²SCAN would spread it out, and moves with the conduction-band bottom from r²SCAN to HSE06. It isn't known whether the defect can turn negative, since no starting structure put a second electron into the first one's distortion.", "At a charge of +1, it has 8 O at 2.16 to 2.28 Å, where Lu had 8 O at 2.29 to 2.34 Å. At a charge of 0 the defect has the localised electron. 77% of its orbital is on one Nb. The Nb's 8 bonds to O, of 1.90 to 2.81 Å, change by between −0.08 and +0.09 Å.", "At a charge of 0 the defect can capture a hole from the valence-band top, which frees 4.38 eV. The atoms then move, by 2.2 amu^½ Å in mass-weighted distance, and give 0.84 eV to phonons, so the emission peaks at 3.54 eV. Of that relaxation, 0.31 eV is the correction for the cell's size, mostly for the ions' polarisation beyond it. The motion and its forces are only those within the cell. By the forces that set off that motion, the phonons' mean energy is 77 meV, and so the Huang–Rhys factor is 11. That makes the band 0.60 eV wide at half its height in the cold, and 0.63 eV at 300 K. The two states' parabolas cross 3.7 eV up, which is the classical barrier to capture without light. Any error in HSE06's gap passes into these energies. Stiff modes rule the phonons' mean energy, so the Huang–Rhys factor is a lower bound. The hole is taken from its band's edge, though by this method it first traps itself in this crystal, by 0.35 eV, which would lower the zero-phonon line by as much. In our tests in GaN, this method's emission peaks were 0.15 to 0.9 eV too low.", "Where Zr has a partly filled d or f shell, its levels are less sure, since r²SCAN misplaces such a shell. At a charge of −1 the extra electrons spread widely from each of the search's usual starting structures that settled in PBEsol, whose conduction band lies too low. So four distorted starting structures were relaxed again at a k-point where that band lies 0.16 eV higher. None gave a settled structure with those electrons localised in the gap. A DX centre isn't ruled out.", "By this method an electron also traps itself in the perfect crystal, by 0.67 eV, so no more than the rest of its depth binds it to the defect.", "O₂ is taken as no richer than at 1000 K and 1 bar, and all else is at 0 K. With the Fermi level less than 3.85 eV above the valence-band top its energy is below zero, so it would form until it had pushed the Fermi level back.", "Another form of this crystal is 2 meV per atom lower, so this one may be unstable to a distortion that this supercell can't hold."], "on_the_method": {"known_error": "Twenty donors' levels were 0.15 eV from measured ones on average, but the seven deeper than 0.1 eV were 0.4 off and the worst 1.4; formation energies were 0.5 eV off for Schottky and Frenkel pairs, nearly all in halides, and a like calculation of neutral oxygen vacancies was 0.8 eV off."}}, "run_times": {"this_property": ["Our DFT code, r²SCAN single point (12 atoms, 75 k-points): 7 s on 4 vCPUs (AMD EPYC).", "Our DFT code, HSE06 single point with band energies (12 atoms, 32 k-points, bands at 2 k-points): 26 s on 16 vCPUs (AMD EPYC).", "Our DFT code, r²SCAN single point with band energies (12 atoms, 128 k-points, bands at 4 k-points): 8 s on 4 vCPUs (AMD EPYC).", "Our DFT code, r²SCAN DFPT Γ-point phonons, permittivity and Born charges with their ground state (12 atoms, 75 k-points, further k-points of its own for the field's response): 24 s on 16 vCPUs (AMD EPYC).", "pydefect, finite-size charge corrections, 14 runs: 2 to 3 s each on 4 vCPUs (AMD EPYC), summing to 37 s.", "Its runs, timed or not, include those on the perfect crystal, and any on an element, but not those behind its hull of competing phases."]}}